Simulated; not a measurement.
{"material": "amorphous SiO₂/largely crystalline HfO₂ with an oxide layer of 75% Dy and 25% Lu", "family": "dipole layers between amorphous silica and largely crystalline hafnia", "design": {"dopant": "Dy", "codopant": "Lu", "share": 25}, "added_cations_1e14_per_cm2": {"Dy": 5.44, "Lu": 1.81}, "method": "Learned potentials made this structure. NEP89 quenched the two films, and PET-MAD relaxed them, and then, with every mass set to 25 u, melted the middle of the stack at 5000 K, held it at 3200 K for 4.5 ps, cooled it to 1400 K in 9 ps and then to 100 K, and relaxed it. r²SCAN in our DFT code at 500 eV (PAW, Γ point, dipole correction) then relaxed it for up to 12 steps, towards 0.12 eV/Å. Atoms tagged 0 stayed where the potentials put them, and those tagged 2 moved as one body. The undoped stacks' and crystalline oxides' values were calculated beforehand in our DFT code, with the same PAW files. A threshold shift is the vacuum step of a blank, which is the same stack with a layer of HfO₂, less this stack's. The learned potential is poor for open 4f shells, so it melted Y in place of Dy, and only the DFT relaxation tells the two apart. There Dy is trivalent, with its 4f electrons held in the core, so their levels are left out of the gap.", "check_against_measurements": "This method missed its check: for six elements, differences between mean shifts were 0.32 V off, where 0.25 was allowed and predicting no change gives 0.44. That supports a large change's direction, and not its size. The other quantities are unchecked. Measured with Dy alone, in other stacks: about −0.25 V from a 1 nm cap, of which an unknown share reached the interface (Van Elshocht et al., Journal of Vacuum Science and Technology B 27, 209, 2009). No measured shift was compared for Lu.", "limits": "There is no silicon channel, gate metal or fixed charge, and the layer was put at the interface by hand. The potentials have no explicit long-range electrostatics. PET-MAD's energies favour large dipoles more than r²SCAN's do, so it probably exaggerates differences between layers. The slab's free faces can set its gap. The melt's height is fixed by an assumed volume for each oxide, which the added thickness mostly repeats.", "note": "This is one small glass. Its step scatters from glass to glass by 0.6 to 1.2 V, depending on the layer, so only the mean of many is a prediction. A state's shares are as our DFT code divides it among the atoms, and another division would give other shares.", "caution": "Some of these results are doubtful; see the notes after them.", "zero_of_the_shifts": "The blank only adds HfO₂ to HfO₂, which should shift nothing, yet its vacuum step lies 0.26 ± 0.05 V from that of the stack with no layer, for an unknown cause. So the zero of these shifts is unsure by about that much, and those from the blank were mostly more negative than the measured ones.", "threshold_shift_of_all_cells_V": {"mean": -0.38, "standard_error": 0.07, "cells": 128, "mean_from_the_stack_with_no_layer": -0.116}, "r2SCAN": {"vacuum_step_hafnia_less_silica_eV": -1.803, "slab_gap_eV": 4.043, "highest_filled_state_shares": {"Si": 0.02, "O": 0.95, "Hf": 0.01, "Dy": 0.01, "Lu": 0.01}, "lowest_empty_state_shares": {"Si": 0.0, "O": 0.4, "Hf": 0.6, "Dy": 0.0, "Lu": 0.0}, "threshold_shift_V": -0.339, "largest_force_left_eV_per_angstrom": 0.1, "dopants": {"Dy": {"effective_coordination_number": 5.8, "oxygen_bond_angstrom": 2.302, "share_of_its_oxygens_on_Si": 0.56, "share_of_its_oxygens_on_Hf": 0.48}, "Lu": {"effective_coordination_number": 4.59, "oxygen_bond_angstrom": 2.169, "share_of_its_oxygens_on_Si": 0.78, "share_of_its_oxygens_on_Hf": 0.22}}, "Si_O_Si_bridges": 39, "oxygens_on_one_Si": 18, "O_O_bonds": 0}, "structure_from_the_learned_potentials": {"cell_angstrom": [10.5, 10.5, 29.0], "elements": "Si Si O O O Si O Si Si O O Si O O Si O O O O O O Si O O Si Si Si Si O O O Si O O O O Si O Si O O O O O Si O O O Si O O Si O Si O O Si O O O Si O Si O O O O O Si O Si O Hf O Hf O O O O O O O O O Hf Hf Hf Hf O O O O O O O Hf Hf Hf O O O O O Hf Hf O O O O Hf O Hf O O O Hf O Hf Hf O Hf O O Hf O O O O Hf Hf Hf O Hf O O O O O Hf O Hf O O O O O Dy O Lu O Dy O Dy O Dy O Dy O O Dy O Lu O O", "tags": "11010011101110000100101101000010011000100000001101111100010111110011101111111111112121212122211211222122222122221212212212121221212111212111122211111111111111111111", "positions_angstrom": [[1.01, 6.506, 16.488], [5.696, 7.498, 9.432], [6.332, 1.3, 5.113], [6.977, 4.34, 14.026], [5.314, 8.679, 8.321], [4.929, 1.329, 5.967], [5.829, 2.798, 10.019], [7.28, 3.565, 10.265], [0.787, 1.499, 12.202], [9.841, 3.925, 6.84], [7.228, 4.826, 11.305], [8.233, 1.248, 11.916], [2.165, 4.975, 9.829], [1.359, 10.039, 5.36], [8.41, 9.022, 7.307], [3.289, 8.158, 5.54], [5.456, 6.79, 6.336], [10.052, 6.602, 15.857], [3.045, 9.826, 7.553], [9.927, 9.384, 6.878], [4.412, 6.586, 9.918], [8.284, 3.799, 7.302], [3.16, 2.531, 9.799], [9.795, 0.916, 12.094], [10.483, 0.13, 6.005], [5.234, 7.437, 13.707], [7.74, 1.018, 5.888], [6.879, 6.454, 7.031], [4.402, 2.863, 6.047], [0.426, 1.409, 6.875], [1.174, 2.915, 11.4], [3.821, 6.833, 6.319], [3.861, 0.31, 5.277], [8.147, 6.439, 13.545], [6.28, 0.409, 15.686], [8.003, 7.577, 6.702], [0.567, 2.962, 7.267], [3.082, 6.84, 7.798], [1.761, 3.349, 9.941], [7.867, 2.301, 6.874], [8.279, 9.181, 8.899], [9.19, 0.723, 5.134], [6.716, 6.516, 8.65], [3.444, 5.372, 5.693], [4.472, 10.071, 8.326], [1.948, 3.514, 6.692], [9.526, 0.003, 19.59], [4.475, 0.286, 9.817], [2.856, 9.693, 5.923], [3.583, 7.585, 13.423], [8.272, 2.538, 10.984], [3.364, 5.741, 8.99], [6.496, 8.213, 10.612], [7.744, 10.228, 16.183], [8.104, 3.951, 8.894], [0.556, 2.949, 8.885], [3.469, 4.04, 6.642], [1.824, 0.334, 11.858], [7.447, 10.14, 6.669], [5.665, 6.246, 12.701], [7.068, 5.421, 12.829], [4.465, 1.783, 12.051], [2.353, 6.584, 13.908], [1.029, 2.027, 13.734], [3.98, 4.497, 8.148], [5.157, 0.792, 7.501], [1.112, 7.242, 13.151], [7.432, 0.07, 11.114], [4.518, 1.844, 10.415], [7.414, 4.981, 6.606], [7.902, 9.081, 10.536], [8.989, 8.541, 11.559], [5.909, 3.797, 18.611], [8.146, 8.868, 15.424], [7.76, 0.963, 19.668], [2.308, 0.033, 19.628], [9.334, 2.501, 20.182], [8.834, 0.954, 16.025], [5.769, 2.509, 20.251], [1.743, 5.073, 16.844], [2.478, 2.381, 15.956], [7.487, 2.319, 18.187], [2.345, 9.493, 23.878], [5.741, 5.304, 20.002], [2.343, 2.809, 22.352], [2.04, 3.922, 18.537], [5.842, 8.057, 22.358], [7.487, 6.5, 19.745], [4.093, 6.654, 21.872], [5.95, 10.451, 19.901], [9.344, 9.489, 23.883], [7.593, 9.176, 22.065], [2.342, 1.432, 23.825], [9.323, 7.397, 20.148], [7.446, 10.048, 17.831], [4.095, 0.143, 23.45], [2.554, 9.06, 18.251], [9.245, 3.51, 18.145], [2.344, 6.683, 23.828], [0.593, 9.176, 22.062], [0.596, 6.655, 21.871], [2.058, 10.3, 16.806], [0.593, 3.926, 22.06], [5.843, 2.809, 22.353], [7.594, 0.142, 23.451], [2.341, 4.241, 23.879], [7.592, 6.656, 21.872], [3.98, 4.794, 18.263], [4.092, 1.405, 21.869], [7.594, 5.392, 23.451], [0.596, 1.404, 21.867], [9.344, 2.808, 22.352], [2.288, 5.327, 20.002], [5.845, 4.237, 23.882], [2.325, 7.876, 20.171], [4.093, 5.393, 23.453], [7.595, 1.404, 21.868], [5.891, 8.894, 18.474], [0.594, 5.392, 23.45], [9.344, 6.679, 23.825], [0.566, 1.191, 19.8], [4.094, 3.927, 22.064], [7.882, 4.766, 18.912], [9.344, 8.058, 22.357], [0.486, 9.745, 14.389], [4.097, 9.179, 22.061], [9.344, 1.428, 23.821], [0.139, 4.875, 18.882], [2.345, 8.059, 22.355], [4.227, 1.13, 19.717], [0.594, 0.143, 23.448], [2.916, 5.058, 14.004], [4.035, 6.353, 19.761], [0.557, 2.354, 18.093], [5.843, 9.487, 23.887], [5.842, 7.829, 20.219], [9.344, 4.239, 23.88], [2.39, 2.566, 20.127], [3.924, 1.078, 16.27], [4.331, 10.181, 17.96], [0.656, 6.628, 19.767], [5.845, 1.427, 23.82], [7.594, 3.927, 22.062], [5.841, 6.678, 23.828], [1.133, 7.471, 17.871], [5.79, 8.884, 13.401], [7.77, 6.06, 15.815], [4.118, 7.66, 18.174], [2.209, 9.443, 13.331], [4.891, 2.474, 14.985], [7.197, 2.67, 15.357], [3.568, 0.224, 14.423], [3.104, 2.796, 13.706], [6.131, 4.452, 16.696], [4.169, 5.231, 16.042], [4.412, 2.25, 18.053], [9.53, 8.176, 13.652], [8.825, 4.0, 16.312], [7.076, 7.29, 17.95], [0.557, 1.007, 15.658], [5.458, 6.829, 15.225], [5.585, 0.417, 13.496], [2.232, 7.07, 15.509], [7.476, 1.471, 13.329]]}, "structure_after_r2SCAN": {"cell_angstrom": [10.5, 10.5, 29.0], "elements": "Si Si O O O Si O Si Si O O Si O O Si O O O O O O Si O O Si Si Si Si O O O Si O O O O Si O Si O O O O O Si O O O Si O O Si O Si O O Si O O O Si O Si O O O O O Si O Si O Hf O Hf O O O O O O O O O Hf Hf Hf Hf O O O O O O O Hf Hf Hf O O O O O Hf Hf O O O O Hf O Hf O O O Hf O Hf Hf O Hf O O Hf O O O O Hf Hf Hf O Hf O O O O O Hf O Hf O O O O O Dy O Lu O Dy O Dy O Dy O Dy O O Dy O Lu O O", "tags": "11010011101110000100101101000010011000100000001101111100010111110011101111111111112121212122211211222122222122221212212212121221212111212111122211111111111111111111", "positions_angstrom": [[1.021, 6.045, 16.113], [5.677, 7.479, 9.413], [6.332, 1.3, 5.113], [6.777, 4.188, 13.952], [5.314, 8.679, 8.321], [4.929, 1.329, 5.967], [5.799, 2.691, 9.817], [7.25, 3.384, 10.14], [0.816, 1.424, 12.1], [9.841, 3.925, 6.84], [7.178, 4.54, 11.248], [8.27, 1.138, 11.797], [2.157, 4.972, 9.826], [1.359, 10.039, 5.36], [8.41, 9.022, 7.307], [3.289, 8.158, 5.54], [5.456, 6.79, 6.336], [10.099, 6.188, 15.42], [3.045, 9.826, 7.553], [9.927, 9.384, 6.878], [4.391, 6.586, 9.916], [8.284, 3.799, 7.302], [3.13, 2.513, 9.723], [9.826, 0.847, 11.992], [10.483, 0.13, 6.005], [5.293, 7.276, 13.551], [7.74, 1.018, 5.888], [6.879, 6.454, 7.031], [4.402, 2.863, 6.047], [0.426, 1.409, 6.875], [1.202, 2.894, 11.398], [3.821, 6.833, 6.319], [3.861, 0.31, 5.277], [8.187, 6.113, 13.328], [6.258, 0.114, 15.322], [8.003, 7.577, 6.702], [0.567, 2.962, 7.267], [3.082, 6.84, 7.798], [1.751, 3.353, 9.927], [7.867, 2.301, 6.874], [8.279, 9.181, 8.899], [9.19, 0.723, 5.134], [6.716, 6.516, 8.65], [3.444, 5.372, 5.693], [4.472, 10.071, 8.326], [1.948, 3.514, 6.692], [9.446, -0.617, 19.187], [4.442, 0.24, 9.818], [2.856, 9.693, 5.923], [3.652, 7.448, 13.28], [8.256, 2.277, 10.697], [3.351, 5.738, 8.984], [6.503, 8.135, 10.602], [7.711, 9.886, 15.823], [8.104, 3.951, 8.894], [0.556, 2.949, 8.885], [3.469, 4.04, 6.642], [1.864, 0.31, 11.646], [7.447, 10.14, 6.669], [5.676, 6.107, 12.506], [7.003, 5.195, 12.707], [4.516, 1.789, 11.924], [2.457, 6.365, 13.651], [1.078, 1.833, 13.664], [3.98, 4.497, 8.148], [5.157, 0.792, 7.501], [1.235, 6.996, 12.844], [7.423, -0.122, 11.196], [4.486, 1.825, 10.3], [7.414, 4.981, 6.606], [7.926, 8.945, 10.504], [9.075, 8.359, 11.416], [5.893, 3.221, 18.286], [8.187, 8.558, 15.066], [7.681, 0.376, 19.243], [2.263, -0.639, 19.174], [9.311, 1.86, 19.78], [8.804, 0.606, 15.729], [5.806, 1.84, 19.875], [1.778, 4.634, 16.424], [2.453, 2.001, 16.076], [7.428, 1.781, 17.766], [2.33, 8.805, 23.456], [5.714, 4.711, 19.637], [2.328, 2.121, 21.931], [2.047, 3.212, 17.911], [5.827, 7.37, 21.937], [7.493, 5.906, 19.358], [4.078, 5.966, 21.451], [5.909, 9.797, 19.507], [9.329, 8.801, 23.461], [7.577, 8.488, 21.644], [2.327, 0.744, 23.403], [9.335, 6.735, 19.765], [7.357, 9.574, 17.427], [4.08, -0.545, 23.028], [2.55, 8.456, 17.756], [9.215, 2.925, 17.785], [2.328, 5.995, 23.406], [0.578, 8.488, 21.641], [0.581, 5.967, 21.45], [2.104, 9.792, 16.374], [0.578, 3.238, 21.638], [5.828, 2.121, 21.931], [7.579, -0.546, 23.029], [2.326, 3.553, 23.458], [7.576, 5.968, 21.45], [3.99, 4.14, 17.842], [4.077, 0.717, 21.447], [7.578, 4.704, 23.03], [0.58, 0.716, 21.445], [9.328, 2.12, 21.931], [2.281, 4.652, 19.511], [5.829, 3.549, 23.46], [2.351, 7.203, 19.754], [4.078, 4.705, 23.032], [7.579, 0.716, 21.446], [5.882, 8.274, 18.047], [0.579, 4.704, 23.029], [9.328, 5.991, 23.404], [0.513, 0.534, 19.381], [4.078, 3.239, 21.643], [7.912, 4.137, 18.689], [9.328, 7.37, 21.935], [0.509, 9.477, 14.042], [4.081, 8.491, 21.64], [9.328, 0.74, 23.4], [0.157, 4.231, 18.398], [2.329, 7.371, 21.934], [4.196, 0.474, 19.332], [0.579, -0.545, 23.027], [3.046, 4.845, 13.729], [3.979, 5.706, 19.333], [0.438, 1.669, 17.672], [5.828, 8.799, 23.465], [5.826, 7.214, 19.79], [9.329, 3.551, 23.458], [2.362, 1.898, 19.652], [3.925, 0.626, 15.99], [4.331, 9.57, 17.521], [0.679, 5.942, 19.349], [5.829, 0.739, 23.398], [7.579, 3.239, 21.641], [5.825, 5.99, 23.406], [1.047, 6.948, 17.523], [5.866, 8.702, 13.221], [7.84, 5.663, 15.559], [4.12, 6.999, 17.704], [2.213, 9.242, 12.977], [4.792, 2.31, 14.918], [7.13, 2.381, 15.177], [3.592, 0.083, 14.036], [3.157, 2.576, 13.519], [6.235, 4.132, 16.505], [4.335, 4.93, 15.763], [4.528, 1.623, 17.742], [9.618, 7.805, 13.447], [8.848, 3.597, 16.0], [7.181, 6.764, 17.568], [0.531, 0.63, 15.438], [5.537, 6.659, 15.052], [5.66, 0.21, 13.135], [2.245, 6.769, 15.26], [7.467, 1.462, 13.153]]}, "notes_on_the_results": {"known_limit": "Where our DFT code holds a lanthanide's 4f shell in the core, it uses pslibrary's PAW files with an added f projector. That projector was set by agreement with VASP, so a repeat in VASP isn't wholly independent. "}, "run_times": ["melt and quench of 2 cells with the learned potential PET-MAD, 64 runs (164 atoms): 1,991 to 6,834 s each on 4 vCPUs (AMD EPYC, Intel Xeon).", "r²SCAN relaxation in our DFT code, 128 runs (164 atoms): 151 to 884 s each on 16 vCPUs (AMD EPYC, Intel Xeon).", "HSE06 single point in our DFT code, 4 runs (164 atoms): 485 to 964 s each on 16 vCPUs (AMD EPYC, Intel Xeon)."]}